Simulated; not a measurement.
{"formula": "Na2CuBr4", "space_group": "C2/m", "property": "Bader charges", "method": {"name": "r²SCAN+U+rVV10 (U = 3 eV on Cu), with Bader's analysis of the density", "program": "our DFT code", "known_error": "In our tests on over 100 crystals, our DFT code's and VASP's mean charges of an element differed by 0.01 e in the median, and by about 0.3 e at most, in perchlorates, where our DFT code's match a calculation with all the electrons."}, "notes": ["Sites are numbered by element in the order of the structure's list, and are given only where an element's atoms differ by 0.05 e or more.", "A Bader charge is not an oxidation state: in a salt it's usually smaller, and in an alloy it also counts how the atoms share the space.", "Our own script averages the atoms' charges, and gives any maximum of the density on a bond between two like atoms of a non-metal or metalloid to those atoms.", "The remaining notes are on the crystal's structure and ground state.", "In our tests on five chlorides and bromides, the gap in r²SCAN with a U was up to 1.5 eV too narrow.", "r²SCAN+U+rVV10 can choose the wrong magnetic order, or give one to a crystal that really has none."], "structure": {"cell": {"a": 8.275, "b": 11.277, "c": 4.065, "beta": 90.61}, "sites": [["Na", "4e", 0.25, 0.25, 0], ["Cu", "2c", 0, 0, 0.5], ["Br", "4h", 0, 0.2211, 0.5], ["Br", "4i", 0.2289, 0, 0.8826]], "relaxed_in": "r²SCAN+U+rVV10 (U = 3 eV on Cu)", "starting_structure": "a calculated one, made by putting other elements into a structure from the Materials Project or the Crystallography Open Database and relaxing it with the learned potential PET-OMat"}, "values": {"mean_charges_e": {"Na": 0.87, "Cu": 0.84, "Br": -0.64}, "charges_of_unlike_sites_e": {"Br1": -0.68, "Br2": -0.61}, "mean_basin_volumes_Å3": {"Na": 9.3, "Cu": 12.8, "Br": 38.6}}, "ground_state": {"method": "r²SCAN+U+rVV10", "program": "our DFT code", "energy_above_hull_meV_per_atom": 40, "magnetic_order": "antiferromagnetic"}, "notes_on_the_results": {"notes": ["The basins leave out 2% of the cell, where the density is under 0.001 electrons per bohr³."]}, "run_times": {"this_property": ["Our DFT code, r²SCAN+U+rVV10 single point with Bader charges (14 atoms, 108 k-points, spin-polarised): 21 s on 16 vCPUs (AMD EPYC)."]}}